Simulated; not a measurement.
{"material": "AuSn on AlGaN₂(0001)", "family": "contacts to nitride semiconductors", "design": {"semiconductor": "AlGaN2", "face": "(0001)", "contact": "AuSn"}, "name": "AuSn on AlGaN₂(0001)", "semiconductor": "AlGaN2", "semiconductor_face": "(0001)", "contact": "AuSn", "contact_structure": "relaxed from COD 1510301", "contact_space_group": "P6_3/mmc", "spin": "none, so any magnetic order is left out", "terminating_element": null, "segregated_element": null, "method": "Periodic cells of alternating semiconductor and contact, each with two interfaces and its own orientation of the contact, which takes the strain. The learned potential PET-MAD chose each cell's endings and arrangement. Our DFT code then relaxed all but the semiconductor's middle in r²SCAN (PAW, 480 eV). A barrier joins r²SCAN's Fermi level to the bulk's HSE06 band edges through the electrostatic potential in that middle, with spin–orbit coupling in the valence edge. It is the named face's, and the interface energy is the mean of that face's and the opposite one's. The interface energy is against the bulk semiconductor and the strained contact, whose strain energy is the learned potential's, at the chemical potentials given, which are in the middle of any range that is left free, and against the pure element for any added atoms. That with no reservoir has each cell at the potentials that favour it least, of those that the two crystals allow with the difference between the two mixed elements held as given. A relaxation has settled once its forces are under 0.12 eV/Å and the next step promises under 0.03 eV, or once they are under 0.35 eV/Å and two steps have gained under 0.03 eV.", "check_against_measurements": {"summary": "This method failed its comparison with measurements on such contacts. Against published electron barriers of 13 contacts on GaN and AlN, it was 1.16 eV off (root mean square), though studies of n-type and p-type layers differ by more than that among themselves. Within one study, the difference between two contacts was 1.00 eV off, which is worse than the 0.42 eV of predicting none. AlGaN₂, BN, most compounds and interface energies are unchecked. That comparison came before the search was made to favour stoichiometric faces, and a rerun of most of its cases was still worse than predicting none. The calculated gaps of GaN and AlN are 3.15 and 5.61 eV, against a measured 3.43 (Liu et al., MRS Proceedings) and 6.02 (Physical Review B 82, 075208, 2010). So these values are this method's, and aren't known to be a real contact's.", "properties": {}}, "notes": ["with one cell, the barrier is that of the arrangement found, and another search could give a different one", "across this face the ordered alloy is a stack of pure planes, and each face is tried with only three of its four endings, so which parent compound's layer the contact meets, and a surplus of up to a plane, needn't be a preference", "on this polar face the barrier is rough, as the potential's slope in the semiconductor's middle is followed in a straight line to the face", "every interface is clean and at 0 K; the search lets the outer 3 to 4 Å of each crystal mix, which for a reactive metal can take up most or all of the contact, as that may be only 11 Å thick", "the search is short and can miss the lowest arrangement, and the barriers have no image lowering or band bending", "the k-mesh is shifted to leave out the zone's centre, so states at a band's very edge aren't sampled; a negative barrier means that the Fermi level lies in the band, and its size is rough", "VASP supplied the band edges' small steps from the k-mesh to the true extrema, and the spin–orbit shift", "the two mixed elements' chemical potentials differ as the energies of formation of AlN and GaN do, or as nearly as the contact allows", "in choosing the cells, any more or less N than a stoichiometric face has was priced at whichever end of the semiconductor's range of chemical potentials favours it least", "AlGaN₂ is an ordered crystal, which stands for the alloy with equal parts", "the search could add or remove outer atoms, so the element that meets the contact needn't be the one that usually ends this face"], "electron_barrier_eV": 1.97, "hole_barrier_eV": 2.22, "hse06_band_gap_eV": 4.18, "interface_energy_J_per_m2": 1.17, "interface_energy_with_no_reservoir_J_per_m2": 1.28, "values_are": "means over the cells", "cells_without_a_result": 0, "barrier_standard_error_eV": 0.27, "barrier_standard_error_is": "from the 0.27 eV by which such a contact's cells usually scatter", "chemical_potentials_against_the_elements_eV": {"Al": -2.6, "Ga": -0.65, "N": -0.65, "Au": -0.19, "Sn": -0.19}, "cells": [{"contact_face": "(0001)", "contact_strains_percent": [-4.5, -4.5], "area_angstrom2": 60.0, "formula": "Al28Au20Ga35N63Sn24", "electron_barrier_eV": 1.97, "hole_barrier_eV": 2.22, "interface_energy_J_per_m2": 1.17, "rough_electron_barrier_at_the_opposite_face_eV": 2.14, "k_mesh": [4, 4, 1], "largest_force_eV_per_angstrom": 0.076, "relaxation_settled": true, "thickest_mixed_layer_angstrom": 0.0, "contact_atoms": 44, "contact_atoms_over_3.6_angstrom_from_the_semiconductors": 30, "structure_from_the_learned_potential": {"lattice_angstrom": [[-1.573, 8.172, 0.0], [-6.291, -5.448, 0.0], [-1.891, -4.417, 40.24]], "species": ["Sn", "Sn", "Sn", "Sn", "Au", "Au", "Au", "Au", "Sn", "Sn", "Sn", "Sn", "N", "N", "N", "N", "N", "N", "N", "Ga", "Ga", "Ga", "Ga", "Ga", "Ga", "Ga", "N", "N", "N", "N", "N", "N", "N", "Al", "Al", "Al", "Al", "Al", "Al", "Al", "N", "N", "N", "N", "N", "N", "N", "Ga", "Ga", "Ga", "Ga", "Ga", "Ga", "Ga", "N", "N", "N", "N", "N", "N", "N", "Al", "Al", "Al", "Al", "Al", "Al", "Al", "N", "N", "N", "N", "N", "N", "N", "Ga", "Ga", "Ga", "Ga", "Ga", "Ga", "Ga", "N", "N", "N", "N", "N", "N", "N", "Al", "Al", "Al", "Al", "Al", "Al", "Al", "N", "N", "N", "N", "N", "N", "N", "Ga", "Ga", "Ga", "Ga", "Ga", "Ga", "Ga", "N", "N", "N", "N", "N", "N", "N", "Al", "Al", "Al", "Al", "Al", "Al", "Al", "N", "N", "N", "N", "N", "N", "N", "Ga", "Ga", "Ga", "Ga", "Ga", "Ga", "Ga", "Sn", "Sn", "Sn", "Au", "Au", "Sn", "Au", "Au", "Sn", "Sn", "Sn", "Sn", "Au", "Au", "Au", "Au", "Sn", "Sn", "Sn", "Sn", "Au", "Au", "Au", "Au", "Sn", "Sn", "Sn", "Sn", "Au", "Au", "Au", "Au"], "cartesian_positions_angstrom": [[-1.005, 1.619, -15.774], [-5.031, 2.953, -15.479], [-2.12, 5.62, -15.304], [-3.916, -0.808, -15.312], [-6.408, -1.803, -14.171], [-4.87, 2.841, -12.783], [-2.889, 5.515, -12.718], [-3.164, -0.152, -12.737], [-0.137, -0.038, -12.652], [-2.1, 2.58, -12.653], [-4.339, -2.778, -12.628], [-6.032, 0.322, -12.588], [-1.603, 2.71, -10.552], [-3.133, 5.447, -10.515], [-6.267, 0.009, -10.496], [-4.713, -2.722, -10.515], [-0.012, -0.006, -10.495], [-4.736, 2.729, -10.513], [-3.138, -0.007, -10.494], [-1.573, 4.537, -9.884], [-6.305, -3.626, -9.884], [-4.692, 4.529, -9.847], [-1.585, -0.923, -9.841], [-3.18, 1.798, -9.842], [-4.694, -0.908, -9.836], [-6.29, 1.842, -9.823], [-1.566, 4.535, -7.919], [-6.293, -3.629, -7.922], [-4.716, 4.54, -7.894], [-4.719, -0.912, -7.89], [-3.149, 1.815, -7.891], [-1.572, -0.911, -7.886], [-6.293, 1.817, -7.883], [-3.14, 5.445, -7.317], [-1.573, 2.725, -7.323], [-4.719, -2.727, -7.318], [-0.005, 0.004, -7.316], [-3.144, -0.003, -7.308], [-6.293, -0.004, -7.315], [-4.718, 2.726, -7.305], [-4.721, -2.726, -5.431], [-6.294, -0.0, -5.429], [-3.147, -0.0, -5.424], [-4.719, 2.724, -5.422], [-0.002, 0.004, -5.429], [-1.573, 2.724, -5.434], [-3.144, 5.446, -5.43], [-6.292, -3.63, -4.755], [-1.573, 4.539, -4.755], [-4.72, -0.908, -4.756], [-6.293, 1.817, -4.756], [-1.573, -0.908, -4.757], [-3.145, 1.817, -4.755], [-4.719, 4.542, -4.756], [-6.291, -3.632, -2.798], [-1.573, 4.54, -2.798], [-4.718, -0.908, -2.798], [-6.291, 1.816, -2.798], [-1.573, -0.908, -2.798], [-3.145, 1.816, -2.798], [-4.718, 4.54, -2.798], [-4.718, -2.724, -2.226], [-6.291, 0.0, -2.226], [-3.145, 0.0, -2.226], [-4.718, 2.724, -2.226], [0.0, 0.0, -2.226], [-1.573, 2.724, -2.226], [-3.145, 5.448, -2.226], [-4.718, -2.724, -0.334], [-6.291, 0.0, -0.334], [-3.145, 0.0, -0.334], [-4.718, 2.724, -0.334], [0.0, 0.0, -0.334], [-1.573, 2.724, -0.334], [-3.145, 5.448, -0.334], [-6.291, -3.632, 0.334], [-1.573, 4.54, 0.334], [-4.718, -0.908, 0.334], [-6.291, 1.816, 0.334], [-1.573, -0.908, 0.334], [-3.145, 1.816, 0.334], [-4.718, 4.54, 0.334], [-6.291, -3.632, 2.3], [-1.573, 4.54, 2.3], [-4.718, -0.908, 2.3], [-6.291, 1.816, 2.3], [-1.573, -0.908, 2.3], [-3.145, 1.816, 2.3], [-4.718, 4.54, 2.3], [-4.718, -2.724, 2.872], [-6.291, 0.0, 2.872], [-3.145, 0.0, 2.872], [-4.718, 2.724, 2.872], [0.0, 0.0, 2.872], [-1.573, 2.724, 2.872], [-3.145, 5.448, 2.872], [-4.72, -2.723, 4.769], [-6.292, 0.0, 4.77], [-3.146, -0.0, 4.772], [-4.72, 2.727, 4.774], [-0.001, 0.001, 4.77], [-1.574, 2.725, 4.774], [-3.145, 5.449, 4.776], [-6.289, -3.632, 5.425], [-1.57, 4.541, 5.428], [-4.719, -0.908, 5.425], [-6.294, 1.815, 5.423], [-1.572, -0.905, 5.427], [-3.147, 1.816, 5.423], [-4.722, 4.544, 5.427], [-4.719, -0.91, 7.393], [-6.296, 1.814, 7.392], [-6.288, -3.633, 7.396], [-3.147, 1.814, 7.397], [-1.568, -0.904, 7.403], [-4.726, 4.546, 7.404], [-1.566, 4.543, 7.408], [-4.727, 2.723, 7.938], [-3.146, 5.45, 7.942], [-1.568, 2.719, 7.945], [-3.151, -0.007, 7.953], [-6.275, 0.005, 7.966], [-6.285, -5.441, 7.965], [-4.73, -2.715, 7.975], [-4.743, 2.724, 9.837], [-1.572, 2.714, 9.849], [-3.15, -0.015, 9.857], [-3.15, 5.443, 9.857], [-6.253, 0.014, 9.878], [-6.281, -5.435, 9.88], [-4.749, -2.708, 9.89], [-3.156, 1.818, 10.464], [-4.732, 4.536, 10.477], [-1.563, 4.541, 10.465], [-1.568, -0.911, 10.503], [-6.294, 1.823, 10.56], [-6.312, -3.626, 10.61], [-4.696, -0.908, 10.647], [-0.933, 4.589, 13.043], [-3.595, 1.643, 13.08], [-5.216, 4.547, 13.15], [-6.491, -3.609, 13.21], [-6.426, 1.885, 13.191], [-1.485, -0.623, 13.201], [-4.481, -0.97, 13.315], [-2.956, 3.74, 14.714], [-2.19, 6.172, 15.727], [-1.267, 1.802, 15.919], [-5.455, 3.178, 15.959], [-4.52, -0.909, 16.049], [-6.198, 0.872, 17.276], [-3.009, 3.513, 17.495], [-5.294, -3.15, 17.416], [-2.186, -0.372, 17.356], [-3.874, 1.295, 18.928], [-6.916, -1.362, 18.868], [-4.483, 5.478, 18.871], [-7.692, 2.727, 18.92], [-6.242, 0.88, 20.416], [-2.994, 3.613, 20.41], [-5.258, -3.161, 20.351], [-2.176, -0.464, 20.385], [-5.349, 3.103, 21.861], [-2.285, 5.819, 21.966], [-4.585, -0.843, 21.845], [-1.349, 1.844, 21.751], [-6.272, 0.87, 23.48], [-2.976, 3.336, 23.538], [-5.329, -3.111, 23.294], [-2.201, -0.295, 23.307]]}, "structure_relaxed_in_r2scan": {"lattice_angstrom": [[-1.573, 8.172, 0.0], [-6.291, -5.448, 0.0], [-1.922, -4.409, 40.208]], "species": ["Sn", "Sn", "Sn", "Sn", "Au", "Au", "Au", "Au", "Sn", "Sn", "Sn", "Sn", "N", "N", "N", "N", "N", "N", "N", "Ga", "Ga", "Ga", "Ga", "Ga", "Ga", "Ga", "N", "N", "N", "N", "N", "N", "N", "Al", "Al", "Al", "Al", "Al", "Al", "Al", "N", "N", "N", "N", "N", "N", "N", "Ga", "Ga", "Ga", "Ga", "Ga", "Ga", "Ga", "N", "N", "N", "N", "N", "N", "N", "Al", "Al", "Al", "Al", "Al", "Al", "Al", "N", "N", "N", "N", "N", "N", "N", "Ga", "Ga", "Ga", "Ga", "Ga", "Ga", "Ga", "N", "N", "N", "N", "N", "N", "N", "Al", "Al", "Al", "Al", "Al", "Al", "Al", "N", "N", "N", "N", "N", "N", "N", "Ga", "Ga", "Ga", "Ga", "Ga", "Ga", "Ga", "N", "N", "N", "N", "N", "N", "N", "Al", "Al", "Al", "Al", "Al", "Al", "Al", "N", "N", "N", "N", "N", "N", "N", "Ga", "Ga", "Ga", "Ga", "Ga", "Ga", "Ga", "Sn", "Sn", "Sn", "Au", "Au", "Sn", "Au", "Au", "Sn", "Sn", "Sn", "Sn", "Au", "Au", "Au", "Au", "Sn", "Sn", "Sn", "Sn", "Au", "Au", "Au", "Au", "Sn", "Sn", "Sn", "Sn", "Au", "Au", "Au", "Au"], "cartesian_positions_angstrom": [[-1.04, 1.66, -15.786], [-5.003, 2.99, -15.424], [-2.131, 5.629, -15.311], [-3.97, -0.862, -15.287], [-6.521, -1.732, -14.164], [-4.827, 2.899, -12.73], [-2.847, 5.569, -12.717], [-3.19, -0.2, -12.712], [-0.092, -0.014, -12.653], [-2.077, 2.448, -12.662], [-4.424, -2.76, -12.662], [-6.0, 0.353, -12.591], [-1.601, 2.707, -10.546], [-3.129, 5.449, -10.494], [-6.264, 0.014, -10.491], [-4.716, -2.719, -10.521], [-0.005, -0.006, -10.479], [-4.73, 2.733, -10.467], [-3.139, -0.009, -10.448], [-1.572, 4.536, -9.906], [-6.304, -3.627, -9.885], [-4.692, 4.54, -9.863], [-1.581, -0.923, -9.848], [-3.174, 1.8, -9.84], [-4.697, -0.91, -9.838], [-6.289, 1.84, -9.818], [-1.566, 4.535, -7.914], [-6.292, -3.628, -7.91], [-4.718, 4.545, -7.887], [-4.721, -0.912, -7.876], [-3.147, 1.818, -7.874], [-1.57, -0.91, -7.873], [-6.293, 1.816, -7.866], [-3.138, 5.445, -7.326], [-1.571, 2.727, -7.325], [-4.719, -2.726, -7.318], [-0.005, 0.004, -7.317], [-3.144, -0.003, -7.315], [-6.295, -0.005, -7.316], [-4.717, 2.73, -7.312], [-4.719, -2.726, -5.422], [-6.293, -0.001, -5.42], [-3.146, -0.001, -5.418], [-4.718, 2.725, -5.417], [-0.0, 0.004, -5.421], [-1.571, 2.724, -5.426], [-3.142, 5.445, -5.425], [-6.291, -3.631, -4.76], [-1.573, 4.538, -4.761], [-4.719, -0.909, -4.762], [-6.292, 1.817, -4.763], [-1.572, -0.91, -4.764], [-3.144, 1.816, -4.763], [-4.717, 4.541, -4.762], [-6.291, -3.632, -2.798], [-1.573, 4.54, -2.798], [-4.718, -0.908, -2.798], [-6.291, 1.816, -2.798], [-1.573, -0.908, -2.798], [-3.145, 1.816, -2.798], [-4.718, 4.54, -2.798], [-4.718, -2.724, -2.226], [-6.291, 0.0, -2.226], [-3.145, 0.0, -2.226], [-4.718, 2.724, -2.226], [0.0, 0.0, -2.226], [-1.573, 2.724, -2.226], [-3.145, 5.448, -2.226], [-4.718, -2.724, -0.334], [-6.291, 0.0, -0.334], [-3.145, 0.0, -0.334], [-4.718, 2.724, -0.334], [0.0, 0.0, -0.334], [-1.573, 2.724, -0.334], [-3.145, 5.448, -0.334], [-6.291, -3.632, 0.334], [-1.573, 4.54, 0.334], [-4.718, -0.908, 0.334], [-6.291, 1.816, 0.334], [-1.573, -0.908, 0.334], [-3.145, 1.816, 0.334], [-4.718, 4.54, 0.334], [-6.291, -3.632, 2.3], [-1.573, 4.54, 2.3], [-4.718, -0.908, 2.3], [-6.291, 1.816, 2.3], [-1.573, -0.908, 2.3], [-3.145, 1.816, 2.3], [-4.718, 4.54, 2.3], [-4.718, -2.724, 2.872], [-6.291, 0.0, 2.872], [-3.145, 0.0, 2.872], [-4.718, 2.724, 2.872], [0.0, 0.0, 2.872], [-1.573, 2.724, 2.872], [-3.145, 5.448, 2.872], [-4.715, -2.727, 4.763], [-6.286, -0.004, 4.764], [-3.142, -0.005, 4.764], [-4.716, 2.722, 4.766], [0.003, -0.004, 4.764], [-1.568, 2.721, 4.766], [-3.141, 5.445, 4.768], [-6.285, -3.636, 5.428], [-1.566, 4.537, 5.431], [-4.715, -0.913, 5.43], [-6.29, 1.81, 5.428], [-1.568, -0.91, 5.431], [-3.142, 1.811, 5.424], [-4.717, 4.54, 5.43], [-4.709, -0.918, 7.388], [-6.287, 1.804, 7.387], [-6.28, -3.642, 7.387], [-3.139, 1.805, 7.382], [-1.561, -0.914, 7.394], [-4.715, 4.539, 7.392], [-1.558, 4.533, 7.394], [-4.714, 2.715, 7.945], [-3.135, 5.439, 7.96], [-1.562, 2.711, 7.956], [-3.14, -0.012, 7.967], [-6.27, -0.01, 7.98], [-6.278, -5.453, 7.971], [-4.719, -2.726, 7.982], [-4.716, 2.709, 9.827], [-1.559, 2.704, 9.839], [-3.128, -0.021, 9.855], [-3.131, 5.427, 9.857], [-6.246, -0.011, 9.878], [-6.266, -5.454, 9.876], [-4.729, -2.728, 9.883], [-3.133, 1.812, 10.518], [-4.712, 4.515, 10.509], [-1.554, 4.516, 10.535], [-1.556, -0.93, 10.523], [-6.268, 1.803, 10.535], [-6.299, -3.638, 10.585], [-4.676, -0.922, 10.634], [-0.967, 4.6, 13.106], [-3.492, 1.614, 13.131], [-5.169, 4.518, 13.141], [-6.528, -3.676, 13.177], [-6.343, 1.869, 13.127], [-1.462, -0.735, 13.223], [-4.454, -1.007, 13.262], [-2.985, 3.768, 14.727], [-2.251, 6.197, 15.799], [-1.35, 1.797, 15.956], [-5.531, 3.24, 15.945], [-4.556, -0.881, 16.014], [-6.198, 0.928, 17.262], [-3.054, 3.648, 17.472], [-5.367, -3.11, 17.427], [-2.253, -0.371, 17.428], [-3.876, 1.374, 18.923], [-6.959, -1.304, 18.864], [-4.585, 5.51, 18.896], [-7.712, 2.748, 18.949], [-6.222, 0.933, 20.418], [-3.044, 3.694, 20.394], [-5.347, -3.133, 20.377], [-2.196, -0.426, 20.384], [-5.376, 3.158, 21.855], [-2.297, 5.854, 21.929], [-4.624, -0.843, 21.814], [-1.437, 1.91, 21.743], [-6.285, 0.875, 23.431], [-3.006, 3.38, 23.572], [-5.412, -3.131, 23.318], [-2.249, -0.304, 23.26]]}}], "notes_on_the_results": {"notes": ["the search could add or remove atoms at the chemical potentials given, as if from a reservoir, and the interface energy includes what that gained; had the two crystals been their only source, with pure elements left over or the alloy's proportions shifted, the same cells would give 1.28 J/m², or less if those elements reacted in turn"]}, "run_times": ["structure search with the learned potential PET-MAD, 2 runs (170 to 181 atoms): 739 to 1,063 s each on 16 vCPUs (AMD EPYC).", "r²SCAN relaxation in our DFT code (170 atoms): 286 s on 16 vCPUs (Intel Xeon).", "r²SCAN single point in our DFT code (170 atoms): 792 s on 16 vCPUs (AMD EPYC)."]}